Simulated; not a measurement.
{"formula": "LaCuSnSeS2", "space_group": "Cmcm", "property": "Mössbauer parameters", "of": {"nucleus": "119Sn"}, "method": {"name": "r²SCAN", "program": "dft", "known_error": "In our tests its isomer shifts missed 27 measured ones by 0.12 mm/s on average, and its splittings were typically a quarter off, and too large for tin(II)."}, "notes": ["The parameters are for atoms at rest. Velocities are for the γ ray of 23.87 keV. The splitting has the sign of eQVzz, for the excited level's tabulated quadrupole moment Q of −132 mb (Stone, IAEA, INDC(NDS)-0833, 2021).", "The isomer shift is against CaSnO₃ or SnO₂, from the density at the nucleus by a straight line that is fitted to the measured shifts of 27 sites. How well it ranks similar crystals hasn't been tested.", "Spin–orbit coupling is left out, which can move the gradients at and beside Sn. In our tests it moved some heavy elements' by next to nothing, and Bi's in Bi₂Se₃ by over half.", "Where the asymmetry is near 1, the signs and Vzz's axis say little.", "The remaining notes are on the crystal's structure and ground state.", "r²SCAN puts Cu's and Ag's filled d levels too high, so such a compound's gap is typically 0.6 to 1.1 eV too narrow, and can close."], "structure": {"cell": {"a": 4.042, "b": 12.997, "c": 11.193}, "sites": [["La", "4a", 0, 0, 0], ["Cu", "4c", 0, 0.4706, 0.25], ["Sn", "4c", 0, 0.7718, 0.25], ["Se", "4c", 0, 0.087, 0.25], ["S", "8f", 0, 0.3616, 0.0871]], "relaxed_in": "r²SCAN", "starting_structure": "a calculated one from the Open Quantum Materials Database"}, "values": {"sites": {"Sn": {"isomer_shift_mm_per_s": 4.01, "quadrupole_splitting_mm_per_s": 0.28, "Vzz_1e21_V_per_m2": 2.89, "asymmetry": 0.98}}}, "ground_state": {"method": "r²SCAN", "program": "dft", "energy_above_hull_meV_per_atom": 127, "magnetic_order": "none"}, "notes_on_the_results": {"notes": ["At Sn the asymmetry is so near 1 that the quadrupole splitting and Vzz have no sign.", "By Löwdin's projections, Sn's valence shell holds 1.93 s and 1.52 p electrons, of which the p orbital along the axis of Vzz holds 0.47 electrons, and the two across it 0.53 each on average. These counts move charge from anions to cations, so they compare only between sites with like neighbours, and to about 0.03 electron. In our tests an imbalance of under 0.2 electron followed the gradient poorly. In a few test crystals an s electron was worth about +3.6 mm/s of shift, and a p electron −0.4."]}, "run_times": {"this_property": ["r²SCAN single point with electric field gradients (12 atoms, 162 k-points): 23 s on 4 vCPUs (AMD EPYC).", "r²SCAN single point (12 atoms, 162 k-points): 34 s on 4 vCPUs (AMD EPYC).", "Together these used 3.8 vCPU-minutes."]}}